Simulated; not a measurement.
{"formula": "SnGe2Si", "space_group": "I-42d", "property": "Raman spectrum", "method": {"name": "harmonic modes at Γ, from force constants, Born charges and Raman tensors by perturbation theory in r²SCAN, with Placzek's formula for a powder's areas at 532 nm and 300 K, off resonance", "program": "The DFT code, with our own scripts for the modes, their symmetries and their areas", "known_error": "In our tests on 40 insulators, half of 110 measured Raman lines were met within 1.4%, and nine in ten within 7%; the line of largest area was the one that is measured strongest in 8 of 10 crystals (whose spectra we took from memory), and no efficiency was set against a measured one."}, "notes": ["Strongest means of largest area. Widths aren't calculated, and a narrow line may stand taller.", "Only a few kinds of bond are examined in naming a mode's motion, so it may also stretch others.", "Polar modes are given at their transverse frequencies, with only the Raman area that is scattered within about 15 cm⁻¹ of those. Their longitudinal and oblique waves scatter at other frequencies, and are left out of the lines, the total and the shares.", "Stability away from Γ wasn't calculated.", "The values leave out spin–orbit coupling."], "caution": "Some of these results are doubtful; see the notes after them.", "values": {"lines_allowed_by_symmetry": 13, "strongest_line_cm-1": 386, "strongest_line_percent_of_area": 20, "strongest_line_efficiency_1e-9_per_cm_per_sr": 11000, "total_efficiency_1e-9_per_cm_per_sr": 55000, "lines": [{"frequency_cm-1": 72, "symmetry": "E", "area_percent_of_strongest": 2, "kinetic_energy_and_motion": "Sn 55%, Ge 42%"}, {"frequency_cm-1": 100, "symmetry": "B1", "area_percent_of_strongest": 6, "kinetic_energy_and_motion": "Sn 62%, Ge 33%"}, {"frequency_cm-1": 108, "symmetry": "B2", "area_percent_of_strongest": 7, "kinetic_energy_and_motion": "Ge 54%, Sn 29%, Si 17%"}, {"frequency_cm-1": 122, "symmetry": "E", "area_percent_of_strongest": 9, "kinetic_energy_and_motion": "Ge 70%, Si 17%"}, {"frequency_cm-1": 194, "symmetry": "A1", "area_percent_of_strongest": 51, "kinetic_energy_and_motion": "Ge 100%"}, {"frequency_cm-1": 202, "symmetry": "E", "area_percent_of_strongest": 9, "kinetic_energy_and_motion": "Sn 50%, Ge 38%"}, {"frequency_cm-1": 221, "symmetry": "B1", "area_percent_of_strongest": 1, "kinetic_energy_and_motion": "Ge 58%, Sn 37%"}, {"frequency_cm-1": 228, "symmetry": "E", "area_percent_of_strongest": 82, "kinetic_energy_and_motion": "Ge 59%, Sn 40%"}, {"frequency_cm-1": 234, "symmetry": "B2", "area_percent_of_strongest": 78, "kinetic_energy_and_motion": "Ge 70%, Sn 30%"}, {"frequency_cm-1": 351, "symmetry": "E", "area_percent_of_strongest": 80, "kinetic_energy_and_motion": "Si 82%, Ge 17%; stretches Ge–Si"}, {"frequency_cm-1": 376, "symmetry": "B1", "area_percent_of_strongest": 6, "kinetic_energy_and_motion": "Si 91%; stretches Ge–Si"}, {"frequency_cm-1": 386, "symmetry": "E", "area_percent_of_strongest": 100, "kinetic_energy_and_motion": "Si 76%, Ge 24%; stretches Ge–Si"}, {"frequency_cm-1": 391, "symmetry": "B2", "area_percent_of_strongest": 65, "kinetic_energy_and_motion": "Si 73%, Ge 27%; stretches Ge–Si"}], "optical_modes_by_where_symmetry_allows_them": {"Raman": "A1 + 3B1", "Raman and infrared": "3B2 + 6E", "neither Raman nor infrared": "2A2"}, "mean_electronic_permittivity": 16.16}, "structure": {"cell": {"a": 5.837, "c": 11.575}, "sites": [["Sn", "4a", 0, 0, 0], ["Ge", "8d", 0.2837, 0.25, 0.125], ["Si", "4b", 0, 0, 0.5]], "relaxed_in": "r²SCAN", "starting_structure": "a calculated one from the Alexandria database"}, "ground_state": {"method": "r²SCAN", "program": "dft", "energy_above_hull_meV_per_atom": 38, "magnetic_order": "none"}, "notes_on_the_results": {"notes": ["The line at 228 cm⁻¹ is 82% as strong as the strongest, so a small error could make them change places.", "With a least direct gap of only 0.78 eV in r²SCAN, the Raman strengths are rough, and in our test a gap of 1.2 eV gave ZnO the wrong strongest line. They grow fast as a gap narrows, so any error in the gap shows in them, and a laser of 2.33 eV that is near the real gap, or above it, gives other strengths, by resonance.", "The remaining notes are on the crystal's structure and ground state.", "At its size, the gap in r²SCAN is typically 20 to 40% too narrow, by our tests, and can be under half the real one."]}, "run_times": {"this_property": ["r²SCAN DFPT Γ-point phonons, permittivity and Born charges with their ground state (8 atoms, 200 k-points, 2,025-point k-mesh for the density and further k-points of its own for the field's response): 1.8 min on 16 vCPUs (AMD EPYC).", "r²SCAN DFPT Raman tensors and χ⁽²⁾ with their ground state (8 atoms, 4×4×4 k-mesh, 14×14×14 k-mesh for the density and further k-points of its own for the field's response): 8.8 min on 16 vCPUs (AMD EPYC).", "Together these used 2.8 vCPU-hours."]}}